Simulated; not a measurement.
{"formula": "BaIr", "space_group": "P6_3/mmc", "property": "Bader charges", "method": {"name": "r²SCAN+rVV10, with Bader's analysis of the density", "program": "our DFT code", "known_error": "In our tests on over 100 crystals, our DFT code's and VASP's mean charges of an element differed by 0.01 e in the median, and by about 0.3 e at most, in perchlorates, where our DFT code's match a calculation with all the electrons."}, "notes": ["A Bader charge is not an oxidation state: in a salt it's usually smaller, and in an alloy it also counts how the atoms share the space.", "Our own script averages the atoms' charges, and gives any maximum of the density on a bond between two like atoms of a non-metal or metalloid to those atoms.", "Electrons between the atoms, as in an electride, count as an atom's unless the density has a maximum there.", "The values leave out spin–orbit coupling.", "The remaining notes are on the crystal's structure and ground state.", "The magnetic orders were compared without spin–orbit coupling, which is strong on Ir, and can change which is lowest.", "r²SCAN+rVV10 can give a metal moments that are too large, or that the real one lacks, and can choose the wrong order."], "values": {"mean_charges_e": {"Ba": 0.95, "Ir": -0.91}, "mean_basin_volumes_Å3": {"Ba": 42.6, "Ir": 26.6}, "electrons_outside_the_atoms_per_formula_unit": 0.05}, "structure": {"cell": {"a": 4.372, "c": 17.178}, "sites": [["Ba", "4f", "1/3", "2/3", 0.6264], ["Ir", "2b", 0, 0, 0.25], ["Ir", "2c", "1/3", "2/3", 0.25]], "relaxed_in": "r²SCAN+rVV10", "starting_structure": "a calculated one from the Alexandria database"}, "ground_state": {"method": "r²SCAN+rVV10", "program": "our DFT code", "energy_above_hull_meV_per_atom": 38, "magnetic_order": "ferromagnetic"}, "notes_on_the_results": {"notes": ["The density has maxima away from the nuclei, whose 0.05 electrons per formula unit belong to no atom.", "The basins leave out 3% of the cell, where the density is under 0.001 electrons per bohr³ or belongs to no atom.", "The remaining notes are on the crystal's structure and ground state.", "Another structure of this formula, one built by analogy with a form of BaPt, in space group P6_3/mmc too but with its atoms arranged differently, lies 17 meV per atom below the crystal."]}, "run_times": {"this_property": ["Our DFT code, r²SCAN+rVV10 single point with Bader charges (8 atoms, 484 k-points, spin-polarised): 42 s on 16 vCPUs (Intel Xeon)."]}}